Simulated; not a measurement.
{"series": "The residual resistivity of metals with Rh on sites of the host, about 12 for each 100 of all the crystal's sites", "what_changes": "the host", "about": "These values are gathered from the members' own records, and the series may have further members that aren't given here. A pair of members is compared in the methods that have both. The methods disagree on it if two put it in opposite orders, each by more than any stated margin, and it's otherwise too close to tell if one is within that margin. Signs are counted likewise. A percentage is null where the mean size is within the margin. Agreement between methods doesn't show that they're right.", "quantities": [{"quantity": "the residual resistivity, in µΩ·cm", "methods_and_checks": ["The Kubo–Greenwood formula on plane-wave DFT in VASP, with our own extrapolation from an added scattering rate η to none, in three random supercells of about 200 sites, with their atoms at rest after relaxations by a learned potential and then PBEsol. The cells' scatter leaves a value unsure by several per cent or more, in all the methods alike, so close members' order is unsure. We didn't calculate whether a crystal would hold so much disorder. We compared about 680 of our results with about 3 defects for each 100 sites, in PBEsol, with the dilute limit by another method and program, which they needn't match exactly. In hosts with ample carriers, about 530 defects with no spin gave a median of 0.99 times that limit, with four fifths between 0.78 and 1.22 times, and all between 0.3 and 2.5. Another 70 weak scatterers, whose limit is under 5 µΩ·cm, gave 0.8 to 2.3 times, and 34 that were run with spin 0.2 to 1.9. In semimetals and other hosts with few carriers, 46 gave 0.1 to 3.3 times. That leaves out the cases that we call unresolved and ten whose guests lay in another place, and no larger amount was compared. The functionals share these errors, so their spread is no bound on them. This method narrowly passed its lab check on crystals. r²SCAN (or PBEsol, for three with moments) was off by a factor of 1.32 on average, where our limit for passing is 1.35, against the measured residual resistivities of 21 crystals with 2 to 26% of vacancies or solutes. It gave 0.6 to 1.3 times the measured value, but 3.5 times for one nitride whose perfect crystal is unstable. It put in the right order all ten pairs that differ only in amount, and whose measured values differ by over 20%. None had interstitials or exchanged atoms, and none was of NiAl, TiN, Ru, Mo, Rh or Ir."], "members": [{"member": "Cu (fcc), with 12.0 for each 100 of all its sites", "r²SCAN": 41.5, "PBEsol": 42.5, "LDA": 42.7}, {"member": "Al (fcc), with 12.0 for each 100 of all its sites", "r²SCAN": 48.0, "PBEsol": 45.3, "LDA": 44.6}, {"member": "Mo (bcc), with 12.0 for each 100 of all its sites", "r²SCAN": 45.6, "PBEsol": 44.9, "LDA": 44.4}, {"member": "Ta (bcc), with 12.0 for each 100 of all its sites", "r²SCAN": 34.7, "PBEsol": 33.2, "LDA": 31.9}, {"member": "W (bcc), with 12.0 for each 100 of all its sites", "r²SCAN": 56.2, "PBEsol": 53.7, "LDA": 52.2}], "agreement": {"margin": 2.0, "all methods": {"on_each_member's_sign": {"agree": 5, "disagree": 0}, "on_each_pair's_order": {"agree": 7, "disagree": 0, "too_close_to_tell": 3}}, "PBEsol against r²SCAN": {"on_each_member's_sign": {"agree": 5, "disagree": 0}, "on_each_pair's_order": {"agree": 9, "disagree": 0, "too_close_to_tell": 1}, "mean_difference": -1.28, "mean_absolute_difference_as_percent_of_the_mean_size": 3.7, "mean_absolute_difference_in_changes_between_members_as_percent_of_their_mean_size": 18.6}, "LDA against r²SCAN": {"on_each_member's_sign": {"agree": 5, "disagree": 0}, "on_each_pair's_order": {"agree": 7, "disagree": 0, "too_close_to_tell": 3}, "mean_difference": -2.04, "mean_absolute_difference_as_percent_of_the_mean_size": 5.6, "mean_absolute_difference_in_changes_between_members_as_percent_of_their_mean_size": 25.5}}}]}